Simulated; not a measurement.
{"formula": "K2LiRhBr6", "space_group": "P-3m1", "property": "spin–orbit splittings at the band edges", "method": {"name": "r²SCAN with spin–orbit coupling", "program": "dft", "known_error": "In our tests on 11 semiconductors with no atom heavier than tellurium, r²SCAN's split-off energies were typically 5% under the measured ones (in Carrier and Wei, arXiv:cond-mat/0403409), while its gaps are usually too narrow, and its spin splittings have had only one test against measurement (Sakano et al., arXiv:1205.3005)."}, "notes": ["The bands, and so the gap, were made self-consistent with spin–orbit coupling, with no atom moved.", "The crystal has an inversion, which with time reversal keeps every level twofold, so no band's spins are split.", "The remaining notes are on the crystal's structure and ground state.", "In our tests on compounds of Rh, Ir, Pd, Pt or Au with oxygen or a halogen, the gap in r²SCAN+rVV10 was typically 30 to 50% narrower than HSE06's, which may itself be too wide."], "structure": {"cell": {"a": 7.183, "c": 6.324}, "sites": [["K", "2d", "1/3", "2/3", 0.2992], ["Li", "1a", 0, 0, 0], ["Rh", "1b", 0, 0, 0.5], ["Br", "6i", 0.1634, 0.8366, 0.7293]], "relaxed_in": "r²SCAN+rVV10", "starting_structure": "a calculated one, made by putting other elements into a structure from the Materials Project or the Crystallography Open Database and relaxing it with the learned potential PET-OMat"}, "values": {"r²SCAN_gap_without_the_coupling_eV": 1.68, "r²SCAN_gap_with_the_coupling_eV": 1.64, "valence_top_at": "M", "conduction_bottom_at": "L", "valence_spin_splitting_meV": 0, "valence_spin_splitting_coefficient_α_eV_Å": 0, "conduction_spin_splitting_meV": 0, "conduction_spin_splitting_coefficient_α_eV_Å": 0}, "ground_state": {"method": "r²SCAN+rVV10", "program": "dft", "energy_above_hull_meV_per_atom": 6, "magnetic_order": "none"}, "notes_on_the_results": {"notes": ["Without the coupling, neither edge is a threefold level that lies clear of the other bands, so no split-off energy is given."]}, "run_times": {"this_property": ["r²SCAN single point, 2 runs (10 atoms): 14 s (48 k-points) and 21 s (162 k-points) on 4 vCPUs (Intel Xeon).", "r²SCAN single point with band energies, 3 runs (10 atoms, 48 k-points): from 14 s (bands at 11 k-points) to 23 s (bands at 38 k-points) on 4 vCPUs (Intel Xeon), summing to 54 s.", "r²SCAN+SOC single point with band energies (10 atoms, 48 k-points, with a search for the band edges over many further k-points): 12 s on 16 vCPUs (Intel Xeon).", "Together these used 9.1 vCPU-minutes."]}}